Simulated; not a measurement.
{"formula": "Li2CaH4", "space_group": "I4_1/amd", "property": "relaxed structure and formation energy", "method": {"name": "r²SCAN", "program": "dft", "known_error": "On compounds other than oxides and halides in our tests, it missed measured formation enthalpies by 0.06 eV per atom and volumes by 1.6% on average. Its competing phases and elements may have used any of our builds. Put on one zero, their energies agreed within 0.13 meV per atom in nine of ten, but about one magnetic run in fifty ended in another state."}, "notes": ["A learned potential took the relaxation's first steps, and DFT finished it. No distortion of lower symmetry was looked for, except any that an order of spins or orbitals brings, so the crystal may be unstable against one.", "The hull is built from a list of measured and predicted phases of these elements, in the same method. Most of those were relaxed by a learned potential and then loosely by DFT, which in a few left the potential's cell as it was.", "The formation energy leaves out zero-point energy, which matters with so much hydrogen.", "The formation energy is relative to bcc Li, fcc Ca and H₂ molecules.", "Our list of phases has no other structure of this formula, so none was compared.", "The gap in r²SCAN is typically 20 to 30% too narrow, by our tests."], "values": {"formation_energy_eV_per_atom": -0.501, "energy_above_hull_meV_per_atom": 55, "cohesive_energy_eV_per_atom": 2.58, "band_gap_eV": 2.64, "gap_is_direct": false, "least_direct_gap_eV": 2.89, "density_g_per_cm3": 1.31, "volume_Å3_per_atom": 10.5, "magnetic_order": "none", "dimensions_of_bonding": 3, "is_polar": false, "nearest_neighbours_Å": {"Li–H": 2.0, "Ca–H": 2.23}, "neighbours": {"Li": "6 H (2 at 2.00 and 4 at 2.08 Å) [LiH₆ octahedron, angles 70 to 110°]", "Ca": "8 H (4 at 2.23 and 4 at 2.45 Å)", "H": "3 Li (1 at 2.00 and 2 at 2.08 Å) and 2 Ca at 2.23 and 2.45 Å"}, "shortest_distances_of_other_pairs_Å": {"Li–Li": 2.88, "Li–Ca": 2.97, "Ca–Ca": 3.73}, "lowest_mixture_of_other_formulas": [{"formula": "LiH", "space_group": "Fm-3m", "share_of_atoms": 0.571, "formation_energy_eV_per_atom": -0.468, "structure_is_from": "the Materials Project"}, {"formula": "CaH2", "space_group": "Pnma", "share_of_atoms": 0.429, "formation_energy_eV_per_atom": -0.673, "structure_is_from": "the Materials Project"}], "energy_above_that_mixture_meV_per_atom": 55}, "structure": {"origin_choice": 2, "cell": {"a": 6.712, "c": 6.523}, "sites": [["Li", "8c", 0, 0, 0], ["Ca", "4b", 0, 0.25, 0.375], ["H", "16h", 0, 0.0729, 0.7027]], "relaxed_in": "r²SCAN", "before_relaxation": {"source": "a calculated one from the Alexandria database", "space_group": "I4_1/amd", "origin_choice": 2, "cell": {"a": 6.663, "c": 6.515}, "sites": [["Li", "8c", 0, 0, 0], ["Ca", "4b", 0, 0.25, 0.375], ["H", "16h", 0, 0.0745, 0.7029]]}}, "notes_on_the_results": {"notes": ["Through its 6 H, Li shares faces with 2 Ca, edges with 6 Li, and corners with 6 Ca. Through its 8 H, Ca shares faces with 4 Li, edges with 4 Ca, and corners with 12 Li.", "No moments survive from a start with parallel spins.", "The band gap is indirect, from the zone-boundary point k = (1, 0, 0) to Γ. The least direct gap lies at Γ. Here k is in the reciprocal axes of the conventional cell."]}, "run_times": {"relaxation_and_ground_state": ["The learned potential PET-MAD, first guess at the structure, which DFT may not use (14 atoms): 14 s on 4 vCPUs (AMD EPYC).", "r²SCAN single point, 2 runs (14 atoms): 6 s (256 k-points) and 7 s (4×4×4 k-mesh, spin-polarised) on 4 vCPUs (Intel Xeon).", "r²SCAN relaxation (14 atoms, 4×4×4 k-mesh, 6 steps): 8 s on 4 vCPUs (Intel Xeon).", "r²SCAN single point with band energies, 2 runs (14 atoms, 4×4×4 k-mesh): 5 s (bands at 12 k-points) and 7 s (bands at 60 k-points) on 4 vCPUs (Intel Xeon).", "Together these used 3.1 vCPU-minutes."]}}